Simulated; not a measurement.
{"formula": "CsRb2GaAs2", "space_group": "Ibam", "property": "refractive index and optical absorption", "method": {"name": "r²SCAN+rVV10 by independent particles, moved to HSE06's gap, without excitons, local fields, phonons or spin–orbit coupling", "program": "dft", "known_error": "In our tests on 54 crystals with direct gaps over 1.2 eV, it missed the refractive index measured below the gap by 3% on average, while Abbe numbers were about a quarter too high, and absorption near the edge was often only half the measured."}, "notes": ["The onsets share the error of HSE06's gap. In our tests on 150 semiconductors to which it gave 1 to 4 eV, HSE06 missed the measured gap by 0.3 eV on average, and was up to about 1 eV too narrow in ionic ones."], "caution": "The crystal's structure or ground state is in some doubt; see the notes after the results.", "values": {"refractive_index_at_long_wavelengths": 2.69, "electronic_permittivity": 7.21, "refractive_index_at_589_nm": 2.95, "refractive_index_at_589_nm_by_polarisation": {"along a": 2.76, "along b": 2.88, "along c": 3.22}, "birefringence_at_long_wavelengths": 0.203, "birefringence_at_589_nm": 0.463, "abbe_number": null, "onset_of_direct_absorption_at_1_per_μm_eV": 1.18, "onset_above_band_gap_eV": 0.19, "onset_of_direct_absorption_at_10_per_μm_eV": 1.92, "direct_absorption_at_589_nm_per_μm": 13, "efficiency_of_an_ideal_solar_cell_0.5_μm_thick_by_direct_absorption_percent": 26.5}, "structure": {"cell": {"a": 8.53, "b": 14.317, "c": 6.928}, "sites": [["Cs", "4a", 0, 0, 0.25], ["Rb", "8j", 0.1997, 0.3242, 0], ["Ga", "4b", 0.5, 0, 0.25], ["As", "8j", 0.1642, 0.5888, 0]], "relaxed_in": "r²SCAN+rVV10", "starting_structure": "a calculated one from the Alexandria database"}, "ground_state": {"method": "r²SCAN+rVV10", "program": "dft", "energy_above_hull_meV_per_atom": 39, "magnetic_order": "none"}, "notes_on_the_results": {"notes": ["Every transition is moved up by 0.37 eV, which makes the least direct gap 1.00 eV, as in HSE06. That is also its band gap.", "The transition across r²SCAN+rVV10's least direct gap, at Γ, is forbidden or nearly so: its Kane energy 2|p|²/m is under 0.01 eV. The first transition at that point whose mean Kane energy is 1 eV or more lies 0.16 eV higher.", "Some polarisation reaches 1 per μm at 1.14 eV, and at 1.50 eV all of them do, a spread of 0.36 eV. By axis, it is first reached at 1.19 eV along a, 1.14 eV along b and 1.50 eV along c.", "Up to 8 eV, the mean ε₂, smoothed by 0.1 eV, has peaks of 7.4 at 2.8 eV and 9.2 at 4.1 eV.", "Light of 589 nm lies above the direct gap, so the index there is the real part of a complex one, which we haven't tested and which can change fast with the wavelength. The mean index doesn't rise from 656 nm to 486, where it is 3.11 and 3.10, so it has no Abbe number.", "Sunlight (AM1.5G) offers 48.3 mA/cm² above the band gap of 1.00 eV, of which a film 500 nm thick on a mirror, with no reflection at its front, absorbs 40.8. With only the radiative loss of a perfect absorber with that gap, a film's efficiency would be 26.5%.", "The remaining notes are on the crystal's structure and ground state.", "At its size, the gap in r²SCAN+rVV10 is typically 20 to 40% too narrow, by our tests, and can be under half the real one."]}, "run_times": {"this_property": ["HSE06 single point with band energies (12 atoms, 32 k-points, bands at 4 k-points): 22 s on 16 vCPUs (Intel Xeon).", "r²SCAN+rVV10 single point with independent-particle optics (12 atoms, 75 k-points, 143 bands, k·p interpolation between the k-points): 2.1 min on 4 vCPUs (Intel Xeon).", "r²SCAN+rVV10 single point with independent-particle optics (12 atoms, 75 k-points, 1 k-point for the optics, 21 empty bands): 50 s on 4 vCPUs (Intel Xeon).", "Together these used 18 vCPU-minutes."]}}